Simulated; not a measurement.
{"formula": "TlBeCrTe3", "space_group": "P2_1/m", "property": "altermagnetism and spin splitting", "method": {"name": "r²SCAN+rVV10", "program": "dft", "known_error": "Its classing of a given order agreed with a second analysis for all 137 antiferromagnets in our tests, so it is as sure as the calculated order and structure."}, "notes": ["The values leave out spin–orbit coupling.", "The remaining notes are on the crystal's structure and ground state.", "Without a U, the gap in r²SCAN+rVV10 of a compound with moments on an open d shell can be several times too narrow.", "With spin–orbit coupling a gap in r²SCAN+rVV10 is usually too narrow, so it needn't be nearer the real one than the gap without.", "r²SCAN+rVV10 can choose the wrong magnetic order, or give one to a crystal that really has none."], "caution": "The crystal's structure or ground state is in some doubt; see the notes after the results.", "structure": {"cell": {"a": 8.306, "b": 4.008, "c": 10.822, "beta": 113.79}, "sites": [["Tl", "2e", 0.0202, 0.25, 0.2925], ["Be", "2e", 0.5259, 0.25, 0.6008], ["Cr", "2e", 0.4708, 0.25, 0.1511], ["Te", "2e", 0.3206, 0.25, 0.8778], ["Te", "2e", 0.669, 0.25, 0.4352], ["Te", "2e", 0.7478, 0.25, 0.8296]], "relaxed_in": "r²SCAN+rVV10", "starting_structure": "a calculated one from the Alexandria database"}, "values": {"is_altermagnet": false, "largest_spin_moment_within_a_sphere_μB": 3.18}, "ground_state": {"method": "r²SCAN+rVV10", "program": "dft", "energy_above_hull_meV_per_atom": 58, "magnetic_order": "antiferromagnetic"}, "notes_on_the_results": {"notes": ["In the calculated order, spins are parallel out to 6.95 Å, and opposed in all of the Cr–Cr pairs at 7.43 Å and in none at 7.64 Å. The real crystal's pattern can be another.", "It isn't an altermagnet, since a translation takes one spin's atoms to the other's, which makes the two spins' bands the same at every k-point. None of the orders that were searched is one.", "The remaining notes are on the crystal's structure and ground state.", "The ground state's band edges weren't searched for again with spin–orbit coupling, so its gap with that may be too wide."]}}